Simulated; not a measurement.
{"formula": "MgHg3Te4", "space_group": "Pmn2_1", "property": "effective masses", "method": {"name": "r²SCAN+rVV10 without spin–orbit coupling or phonons, as the bare bands' conductivity masses, averaged over each edge's carriers at 300 K", "program": "The DFT code and BoltzTraP2 26.3.1", "known_error": "In our tests against HSE06 with spin–orbit coupling, r²SCAN's mean masses were 8% off for the electrons of 12 semiconductors and 13% off for the holes of nine, which were mostly too light."}, "notes": ["A carrier's mass is the harmonic mean over directions.", "The distance to the next band is the least at one k-point, among the states within 0.1 eV of the edge.", "A density-of-states mass gives the effective density of states at 300 K, and can lie under the conductivity mass where a band isn't parabolic.", "Spin–orbit coupling on its heavy atoms can change the masses markedly.", "The remaining notes are on the crystal's structure and ground state.", "The ground state's band edges weren't searched for again with spin–orbit coupling, so its gap with that may be too wide. The ground state's two gaps alone don't show whether spin–orbit coupling has inverted the bands.", "With spin–orbit coupling a gap in r²SCAN+rVV10 is usually too narrow, unless the bands are inverted, so it needn't be nearer the real one than the gap without."], "caution": "The crystal's structure or ground state is in some doubt; see the notes after the results.", "values": {"electron_mass_mₑ": 0.058, "electron_masses_by_direction_mₑ": {"along c": 0.056, "along a": 0.057, "along b": 0.06}, "electron_density_of_states_mass_mₑ": 0.052, "effective_density_of_conduction_states_at_300_K_per_cm3": 2.9e+17, "conduction_bottom_at": "Γ", "distance_to_the_next_conduction_band_eV": 0.75, "hole_mass_mₑ": 0.82, "hole_masses_by_direction_mₑ": {"along a": 0.7, "along b": 0.76, "along c": 1.1}, "hole_density_of_states_mass_mₑ": 1.1, "effective_density_of_valence_states_at_300_K_per_cm3": 2.9e+19, "valence_top_at": "Γ", "distance_to_the_next_valence_band_eV": 0.0}, "structure": {"cell": {"a": 9.175, "b": 7.948, "c": 7.549}, "sites": [["Mg", "2a", 0, 0.1667, 0], ["Hg", "2a", 0, 0.834, 0.5015], ["Hg", "4b", 0.2501, 0.6662, 0.0017], ["Te", "2a", 0, 0.1676, 0.3693], ["Te", "2a", 0, 0.8371, 0.8761], ["Te", "4b", 0.2475, 0.3315, 0.8764]], "relaxed_in": "r²SCAN+rVV10", "starting_structure": "a calculated one from the Alexandria database"}, "ground_state": {"method": "r²SCAN+rVV10", "program": "dft", "energy_above_hull_meV_per_atom": 18, "magnetic_order": "none"}, "notes_on_the_results": {"notes": ["The remaining notes are on the crystal's structure and ground state.", "In r²SCAN+rVV10, a gap as narrow as this crystal's is often half the real one, or less."]}, "run_times": {"this_property": ["r²SCAN+rVV10 single point with band energies, 6 runs (16 atoms, 54 k-points): from 21 s (bands at 26 k-points) to 99 s (bands at 320 k-points) on 16 vCPUs (AMD EPYC), summing to 6.4 min.", "BoltzTraP2, band interpolation and Boltzmann transport (16 atoms, 5 bands, 395 irreducible k-points): 7 s on 4 vCPUs (AMD EPYC).", "Together these used 1.7 vCPU-hours."]}}